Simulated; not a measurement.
{"formula": "RuGa2", "space_group": "Fddd", "property": "dielectric response", "method": {"name": "r²SCAN perturbation theory, at 0 K", "program": "dft", "known_error": "In our tests against measurements, in r²SCAN, electronic permittivities over 5, in transition metals' compounds, were typically 16% too high (12 crystals), and static ones over 40 were from 6 to 130% too high, the largest worst (8, mostly measured at room temperature)."}, "notes": ["The indices and the reflectance, at normal incidence, hold well below the gap and above the vibrations, and the polarisability is by Clausius and Mossotti's relation. A single permittivity is a mean over directions, and the single index and the reflectance follow from the mean electronic permittivity. The principal indices are listed lowest first, and the birefringence is their spread.", "Tensors have x along a and y in the plane of a and b, and a Born tensor is that of the atom at its site's listed position, with a row for each direction of the field.", "The listed frequencies are harmonic, at Γ and transverse, with each degenerate set given once. Stability away from Γ wasn't calculated.", "The remaining notes are on the crystal's structure and ground state.", "In an intermetallic compound, boride, carbide or silicide of a transition metal, the gap in r²SCAN can be too wide as well as too narrow."], "caution": "Some of these results are doubtful; see the notes after them.", "values": {"static_permittivity": 62.9, "electronic_permittivity": 24.9, "ionic_permittivity": 38.0, "refractive_index": 4.99, "principal_refractive_indices": [4.728, 4.991, 5.236], "birefringence": 0.508, "reflectance_below_the_gap": 0.444, "electronic_polarisability_Å3_per_formula_unit": 8.91, "static_permittivity_tensor": [[95.5, 0, 0], [0, 54.5, 0], [0, 0, 38.5]], "electronic_permittivity_tensor": [[27.4, 0, 0], [0, 22.4, 0], [0, 0, 24.9]], "born_charges_e": [{"site": "Ru", "mean": -6.46, "tensor": [[-7.31, 0, 0], [0, -6.41, 0], [0, 0, -5.66]]}, {"site": "Ga", "mean": 3.23, "tensor": [[3.66, 0, -0.7], [0, 3.2, 0], [-0.55, 0, 2.83]]}], "infrared_active_frequencies_cm-1": [78, 160, 166, 220, 264], "permittivity_that_each_adds": [17.4, 10.7, 2.35, 5.28, 2.18], "other_optical_frequencies_cm-1": [128, 138, 181, 182, 183, 201, 224, 247, 248, 292], "highest_polar_longitudinal_frequency_cm-1": 301}, "structure": {"origin_choice": 2, "cell": {"a": 4.727, "b": 8.186, "c": 8.681}, "sites": [["Ru", "8a", 0.125, 0.125, 0.125], ["Ga", "16f", 0.125, 0.4554, 0.125]], "relaxed_in": "r²SCAN", "starting_structure": "a calculated one from the Materials Project"}, "ground_state": {"method": "r²SCAN", "program": "dft", "energy_above_hull_meV_per_atom": 0, "magnetic_order": "none"}, "notes_on_the_results": {"notes": ["Of the 38.0 that the ions add to the mean permittivity, 17.4 comes from the vibration at 78 cm⁻¹ (kinetic energy 76% Ga and 24% Ru), 10.7 from that at 160 cm⁻¹ (58% Ru and 42% Ga) and 5.28 from that at 220 cm⁻¹ (66% Ga and 34% Ru). The polar vibrations' mean frequency, weighted by what each adds and taken over inverse squares, is 104 cm⁻¹.", "The lowest optical vibration's kinetic energy is 76% Ga and 24% Ru, and the highest one's 76% Ga and 24% Ru.", "With so narrow a gap the electronic permittivity can be far off.", "The structure's symmetry forbids piezoelectricity."]}, "run_times": {"this_property": ["r²SCAN DFPT Γ-point phonons, permittivity and Born charges with their ground state (6 atoms, 256 k-points, 256-point k-mesh for the field's response in a reduced basis): 3.3 min on 16 vCPUs (Intel Xeon)."]}}